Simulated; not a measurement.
{"what": "Modifying a surface, as before an etch: S replaced by O, on a monolayer of WS₂", "coverage": "12 exchanges in the cell, which is 8.6 per nm², or 3/4 for each (1×1) cell of the unreconstructed face", "series": "The coverage changes, through 1, 4, 8, 12 and 16 in the cell.", "method": "Plane-wave PAW DFT in our DFT code, with a smooth cutoff centred on 570 eV, a Γ-centred 3×3 mesh, a dipole correction, and Gaussian smearing of 0.02 eV, extrapolated to zero. Slabs and gases were relaxed in r²SCAN+rVV10. RPBE, rev-vdW-DF2 and HSE06 are single points on the r²SCAN+rVV10 structures and lattice, and of those only rev-vdW-DF2 has dispersion. The cell keeps the untreated lattice, so a modified layer can be strained. Energies have no zero-point, thermal or spin–orbit terms, and none is a barrier. Each slab's energy had a search for lower electronic states, spin-polarised ones included (a lighter one in HSE06). Each gas is the lowest of a few shapes, in each functional's own lowest spin, which needn't be the measured ground state.", "starting_surface": "W₁₆S₃₂, over 139.3 Å². The sheet has the bulk crystal's lattice, and its lowest plane of atoms is held.", "search": "Basin hopping with short anneals, on the learned potential PET-MAD-S (1.6), which has no spin, tried 16,970 structures, with the added atoms on the surface, in its bonds and beneath it. From the lowest, 400 more were tried on another learned potential. The lowest structures on like materials and at a lower coverage (repeated at other sites) were also tried here, first on a learned potential. The surface's own atoms could move, but none was added or lost beyond the exchange, which fixes only the net composition. A structure didn't count if a molecule had come off, if two like added atoms had bonded, if one lay among the held atoms, or if it stood over 6 Å above the starting top. DFT calculated 20 of them and relaxed 20, with PET-MAD-S choosing the optimiser's steps. The lowest in this cell needn't be the real surface's form, nor one that it can reach.", "known_errors": "This surface's values haven't been checked against measurements. On elemental metals, r²SCAN+rVV10 overbound 14 measured adatoms by a mean 12% of their bonds (0.41 eV), and RPBE erred by 5%. Against nine measured enthalpies of reactions among main-group gases, the bare electronic energies were off by a mean 2% (0.16 eV) in r²SCAN+rVV10, 8% in RPBE, 5% in rev-vdW-DF2 and 2% in HSE06. Against four of tungsten's fluorides, which also lack spin–orbit coupling, r²SCAN+rVV10 overbound by a mean 7% (0.9 eV). Removal energies haven't been checked against measurements, and aren't etch rates. They can jump by several eV between coverages, with how well the hole heals. Of about 1,600 whose remaining atoms another calculation also reached, a fifth were over 10% lower with the rest in its lowest known form. RPBE's removal energies can be far below the others'. In one test each on Si, TiN and HfO₂, relaxing the slabs in RPBE at its own volume raised them by 1, 5 and 19% (up to 0.65 eV), which closed under a fifth of that difference. A second search, twice as hard and from another seed, ended over 0.05 eV a cell above or below the first in 3 of 78 plain overlayers, and in 33 of 76 rebuilt layers. Those 33 differed by a median 3% of the mean reaction energy (0.04 eV), and four by over 10%. On the same structures and one k-point, VASP differed from our DFT code by a mean 0.7% in both 173 reaction energies (0.01 eV) and 100 removal energies (0.03 eV).", "lowest_structure_in_r²SCAN+rVV10": "The added atoms lie on the surface, and break none of its back bonds.", "reaction_energies_eV (negative is downhill)": [{"reaction": "S(surface) + H₂O(g) → O(surface) + H₂S(g)", "mean_from_the_starting_surface": {"r²SCAN+rVV10": 1.22, "RPBE": 0.98, "rev-vdW-DF2": 1.17, "HSE06": 1.43}, "methods_on_its_sign": "they agree", "mean_from_8_to_12_in_the_cell": {"r²SCAN+rVV10": 1.45, "RPBE": 1.17, "rev-vdW-DF2": 1.35, "HSE06": 1.64}}, {"reaction": "S(surface) + 1/2 O₂(g) → O(surface) + 1/2 S₂(g)", "mean_from_the_starting_surface": {"r²SCAN+rVV10": -0.44, "RPBE": -0.62, "rev-vdW-DF2": -0.49, "HSE06": -0.24}, "methods_on_its_sign": "they agree"}], "taking_off_an_atom": {"about": "The energy to take one atom of the surface into the gas, alone or with ligands from within 5 Å. PET-MAD-S ranked up to 12 unlike atoms that have enough within that reach, mostly with only their own and the nearest others, and DFT relaxed what the easiest of those left behind. That had no further search, so each value is an upper bound on its reaction's energy in this cell. A lone atom was taken from a modified site. Bonds and moves are net changes, since a like atom can drop into the hole. Only these products were tried.", "from_this_surface": [{"leaves_as": "WO₃(g)", "its_unpaired_electrons_in_r²SCAN+rVV10": 0, "energy_eV": {"r²SCAN+rVV10": 12.4, "RPBE": 9.84, "rev-vdW-DF2": 11.66, "HSE06": 11.66}, "methods_on_the_sign": "they agree", "bonds_cut": {"W–S": 3, "W–O": 6}, "its_ligands": "It had 3 of its 3 ligands already.", "atoms_tried": 10, "largest_move_of_the_rest_Å": 0.15, "doubts": ["Some of these results are doubtful; see the notes after them."], "notes_on_the_results": {"doubts": ["In r²SCAN+rVV10 the program warned of: unconfirmed state.", "In RPBE the program warned of: unconfirmed state.", "In rev-vdW-DF2 the program warned of: unconfirmed state."]}}, {"leaves_as": "SO₂(g)", "its_unpaired_electrons_in_r²SCAN+rVV10": 0, "energy_eV": {"r²SCAN+rVV10": 10.27, "RPBE": 8.31, "rev-vdW-DF2": 9.71, "HSE06": 9.55}, "methods_on_the_sign": "they agree", "bonds_cut": {"W–S": 3, "W–O": 6}, "its_ligands": "It had none of its 2 ligands, and took 2 from other atoms.", "atoms_tried": 2, "largest_move_of_the_rest_Å": 0.1}], "from_the_starting_surface": [{"leaves_as": "S(g)", "its_unpaired_electrons_in_r²SCAN+rVV10": 2, "energy_eV": {"r²SCAN+rVV10": 6.28, "RPBE": 5.3, "rev-vdW-DF2": 6.19, "HSE06": 6.06}, "methods_on_the_sign": "they agree", "bonds_cut": {"W–S": 3}, "atoms_tried": 1, "largest_move_of_the_rest_Å": 0.06}]}, "the_modified_layer": {"about": "All in r²SCAN+rVV10, as means over each group. For the surface's own atoms, two numbers are the values before and after the modification. Bonds are judged by distance. A back bond joins two of the starting surface's atoms, other than H and terminal groups, and counts as broken once it's 25% longer or another atom has gone into it. ICOHP (more negative for a stronger covalent bond, and not a bond energy) and the bond order ICOBI come from our DFT code's own, still provisional projection, and compare only between bonds of the same elements. Bader's charges are left out where their basins are in doubt. Löwdin's depend on the projection, and show only trends.", "added_atoms": [{"atoms": "12 O, bonded to 3 W", "height_over_those_Å": 1.1, "Bader_charge_e": -1.12, "Löwdin_charge_e": -0.65, "O–W": {"length_Å": 2.122, "range_Å": [2.07, 2.15], "ICOHP_eV": -3.82, "ICOBI": 0.54}}], "lowest_and_highest_added_atom_over_the_starting_top_Å": [-0.46, -0.45], "mean_distance_to_the_nearest_like_added_atom_Å": {"O": 3.08}, "the_surface's_atoms": [{"atoms": "1 W, bonded to 1 O of the added atoms", "rise_Å": 0.03, "Bader_charge_e": [1.46, 1.55], "change_of_Löwdin_charge_e": 0.17, "back_bonds_an_atom": {"before": 6.0, "kept": 5.0, "lost_in_the_exchange": 1.0}, "kept_back_bonds": {"to": "S", "length_Å": [2.406, 2.439], "ICOHP_eV": [-3.75, -3.63], "ICOBI": [0.654, 0.656]}}, {"atoms": "10 W, bonded to 2 O of the added atoms", "rise_Å": 0.01, "Bader_charge_e": [1.46, 1.69], "change_of_Löwdin_charge_e": 0.32, "back_bonds_an_atom": {"before": 6.0, "kept": 4.0, "lost_in_the_exchange": 2.0}, "kept_back_bonds": {"to": "S", "length_Å": [2.407, 2.425], "ICOHP_eV": [-3.75, -3.74], "ICOBI": [0.654, 0.677]}}, {"atoms": "5 W, bonded to 3 O of the added atoms", "rise_Å": 0.0, "Bader_charge_e": [1.46, 1.86], "change_of_Löwdin_charge_e": 0.49, "back_bonds_an_atom": {"before": 6.0, "kept": 3.0, "lost_in_the_exchange": 3.0}, "kept_back_bonds": {"to": "S", "length_Å": [2.407, 2.406], "ICOHP_eV": [-3.75, -3.88], "ICOBI": [0.654, 0.71]}}], "broken_back_bonds_in_the_cell": 0}, "levels_eV": {"about": "The edges are the highest filled and lowest empty levels on the mesh, from the vacuum over the top face.", "edges": {"r²SCAN+rVV10": {"before": {"whole_slab": [-5.95, -3.98]}, "after": {"whole_slab": [-5.92, -5.15]}}, "HSE06": {"before": {"whole_slab": [-6.12, -3.79]}, "after": {"whole_slab": [-6.21, -5.04]}}}, "rise_of_the_vacuum_level_over_the_held_atoms'_potential": {"r²SCAN+rVV10": 0.94, "RPBE": 0.88, "rev-vdW-DF2": 0.92, "HSE06": 1.03}}, "other_structures": {"others_that_r²SCAN+rVV10_relaxed_to_within_0.01_to_0.2_eV_a_cell": 10}, "structure": {"about": "Relaxed in r²SCAN+rVV10, in Cartesian Å, and without its 0 deepest atoms.", "cell": [[12.682, 0.0, 0.0], [-6.341, 10.983, 0.0], [0.0, 0.0, 23.0]], "added": ["O 6.34 9.24 4.68", "O 3.20 9.20 4.68", "O -3.19 9.20 4.68", "O 7.95 0.96 4.68", "O 11.07 0.88 4.68", "O -1.58 6.41 4.68", "O 1.58 6.41 4.68", "O 9.49 3.61 4.68", "O 4.74 0.96 4.68", "O 6.34 3.59 4.68", "O 3.20 3.61 4.68", "O 1.61 0.88 4.68"], "others": ["S 0.00 9.16 5.17", "S 4.71 6.41 5.16", "S 7.98 6.41 5.16", "S 0.00 3.65 5.16", "W 6.34 5.44 3.60", "W 4.75 8.31 3.58", "W -4.75 8.31 3.58", "W 6.34 0.06 3.58", "W 1.63 8.22 3.58", "W -1.62 8.23 3.58", "W 11.05 2.71 3.58", "W -3.12 5.47 3.58", "W 0.00 5.54 3.58", "W 3.12 5.47 3.58", "W 1.64 2.71 3.58", "W 7.93 2.74 3.57", "W 4.76 2.73 3.57", "W 9.52 0.00 3.57", "W -6.34 10.98 3.57", "W 3.17 0.01 3.56", "S 7.93 0.92 2.01", "S 7.93 6.41 2.01", "S 9.51 3.66 2.01", "S 6.34 3.66 2.01", "S 4.76 6.41 2.01", "S -1.58 6.41 2.01", "S 3.17 9.15 2.01", "S 0.00 9.15 2.01", "S 1.59 6.41 2.01", "S -3.17 9.15 2.01", "S 11.10 0.92 2.01", "S 6.34 9.15 2.01", "S 0.00 3.66 2.01", "S 3.17 3.66 2.01", "S 4.76 0.92 2.01", "S 1.59 0.92 2.00"]}, "run_times": ["r²SCAN+rVV10 relaxation of the starting surface in our DFT code, with other functionals' single points (48 atoms): 1,010 s on 16 vCPUs (AMD EPYC 9755).", "r²SCAN+rVV10 relaxations of a gas in our DFT code, with other functionals' single points, 7 runs (1 to 4 atoms): 143 to 800 s each on 8 vCPUs (AMD EPYC, Intel Xeon).", "r²SCAN+rVV10 relaxations with the treatment undone, in our DFT code (48 atoms): 180 s on 16 vCPUs (AMD EPYC 9755).", "r²SCAN+rVV10 relaxations of the surfaces that products leave behind, in our DFT code, with other functionals' single points, 2 runs (44 to 47 atoms): 1,300 to 13,669 s each on 16 vCPUs (AMD EPYC 9755, Intel Xeon 6975P-C).", "HSE06 single points in our DFT code, from r²SCAN+rVV10's states, 2 runs (44 to 47 atoms): 56 to 134 s each on one H100.", "basin hopping on the learned potential PET-MAD-S (1.6), 2 runs (48 atoms): 4,269 to 4,428 s each on 16 vCPUs (AMD EPYC 9755).", "random changes to structures, with no calculation, 2 runs: 3 to 5 s each on 4 vCPUs (AMD EPYC 9755).", "relaxations with a learned potential, and not DFT, 4 runs (48 atoms): 1 to 6 s each on one shared H100.", "r²SCAN+rVV10 relaxations of a coverage's candidates in our DFT code, with other functionals' single points (48 atoms): 6,508 s on 16 vCPUs (AMD EPYC 9755)."]}